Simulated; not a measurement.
{"formula": "C8H20F4O4Te", "space_group": "P2_1", "property": "spin–orbit splittings at the band edges", "method": {"name": "r²SCAN with spin–orbit coupling", "program": "dft", "known_error": "In our tests on 11 semiconductors with no atom heavier than tellurium, r²SCAN's split-off energies were typically 5% under the measured ones (in Carrier and Wei, arXiv:cond-mat/0403409), while its gaps are usually too narrow, and its spin splittings have had only one test against measurement (Sakano et al., arXiv:1205.3005)."}, "notes": ["The bands, and so the gap, were made self-consistent with spin–orbit coupling, with no atom moved.", "Coordinates of k are in the reciprocal axes of the conventional cell.", "The remaining notes are on the crystal's structure and ground state.", "In a crystal of molecules, the gap in r²SCAN+rVV10 was typically 35 to 45% narrower than by G₀W₀ in our tests.", "With spin–orbit coupling a gap in r²SCAN+rVV10 is usually too narrow, so it needn't be nearer the real one than the gap without."], "caution": "The crystal's structure or ground state is in some doubt; see the notes after the results.", "structure": {"cell": {"a": 7.398, "b": 12.133, "c": 7.892, "beta": 110.62}, "sites": [["C", "2a", -0.002, 0, 0.457], ["C", "2a", 0.1988, 0.0982, 0.7138], ["C", "2a", 0.2262, 0.1177, 0.909], ["C", "2a", 0.2738, 0.4624, 0.0211], ["C", "2a", 0.3079, 0.0233, 0.189], ["C", "2a", 0.271, 0.7209, 0.4012], ["C", "2a", 0.3423, 0.4015, 0.3199], ["C", "2a", 0.4309, 0.3084, 0.4463], ["H", "2a", -0.0391, 0.0777, 0.3829], ["H", "2a", 0.1266, 0.4453, 0.5833], ["H", "2a", 0.0914, 0.1469, 0.9223], ["H", "2a", 0.1171, 0.4573, 0.9877], ["H", "2a", 0.1597, 0.1752, 0.6367], ["H", "2a", 0.1163, 0.9592, 0.4287], ["H", "2a", 0.117, 0.7358, 0.3622], ["H", "2a", 0.1869, 0.0676, 0.2072], ["H", "2a", 0.1888, 0.4079, 0.2991], ["H", "2a", 0.324, 0.5452, 0.0712], ["H", "2a", 0.3121, 0.7206, 0.281], ["H", "2a", 0.3391, 0.1792, 0.9672], ["H", "2a", 0.3111, 0.4458, 0.9021], ["H", "2a", 0.3332, 0.0674, 0.7002], ["H", "2a", 0.4425, 0.0673, 0.2604], ["H", "2a", 0.3667, 0.2298, 0.3859], ["H", "2a", 0.3057, 0.6415, 0.4712], ["H", "2a", 0.3153, 0.9399, 0.2416], ["H", "2a", 0.4053, 0.3193, 0.5741], ["H", "2a", 0.4126, 0.4798, 0.3772], ["O", "2a", 0.049, 0.0189, 0.6463], ["O", "2a", 0.2797, 0.0151, 1.0021], ["O", "2a", 0.3677, 0.3809, 0.1524], ["O", "2a", 0.3666, 0.8084, 0.5193], ["Te", "2a", 0.2587, 0.8257, 0.8298], ["F", "2a", 0.0279, 0.7772, 0.6257], ["F", "2a", 0.085, 0.7986, 0.953], ["F", "2a", 0.3241, 0.6754, 0.8197], ["F", "2a", 0.4436, 0.8062, 0.0779]], "relaxed_in": "r²SCAN+rVV10", "starting_structure": "a measured one from the Crystallography Open Database"}, "values": {"r²SCAN_gap_without_the_coupling_eV": 4.76, "r²SCAN_gap_with_the_coupling_eV": 4.65, "valence_top_at": "zone-boundary point k = (0, 0, 0.5)", "conduction_bottom_at": "near k = (0.25, 0, 0.17)", "valence_spin_splitting_meV": 0, "valence_spin_splitting_coefficient_α_eV_Å": "under 0.05", "conduction_spin_splitting_meV": 22}, "ground_state": {"method": "r²SCAN+rVV10", "program": "dft", "energy_above_hull_meV_per_atom": 208, "magnetic_order": "none"}, "notes_on_the_results": {"notes": ["Without the coupling, neither edge is a threefold level that lies clear of the other bands, so no split-off energy is given.", "Spins at the valence edge: the band's two branches lie within 1 meV of each other. Near the zone-boundary point k = (0, 0, 0.5) they have no splitting that is linear in k, or one with a coefficient under 0.05 eV Å. The fit gives about 0.008, which is too small to be resolved here.", "Spins at the conduction edge: the band's two branches lie 22 meV apart, with their spins roughly along [1 0 3]. The edge is a valley away from the k-points at which time reversal makes them meet, so it has no linear coefficient. Of such points the band comes nearest to the edge at the zone-boundary point k = (0.5, 0, 0), 11 meV higher, near which its branches part by 2αk, with α of 0.08 eV Å across [1 0 2] and under 0.05 along it.", "The remaining notes are on the crystal's structure and ground state.", "The crystal's relaxation moved far from the starting structure.", "Its volume ends 8% smaller than in the measured structure from which it began. The calculation leaves out thermal and zero-point expansion."]}, "run_times": {"this_property": ["r²SCAN single point, 2 runs (74 atoms): 29 s (20 k-points) and 48 s (60 k-points) on 16 vCPUs (Intel Xeon).", "r²SCAN single point with band energies, 2 runs (74 atoms, 20 k-points): 21 s (bands at 33 k-points) and 79 s (bands at 70 k-points) on 16 vCPUs.", "r²SCAN+SOC single point with band energies (74 atoms, 20 k-points, with a search for the band edges over many further k-points): 2.1 min on 16 vCPUs (AMD EPYC).", "Together these used 82 vCPU-minutes."]}}